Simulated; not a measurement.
{"formula": "Rb2CrCl5·H2O", "space_group": "Pnma", "property": "relaxed structure and formation energy", "method": {"name": "r²SCAN+U (U = 1 eV on Cr)", "program": "dft", "known_error": "On oxides and halides with a U in our tests, it missed measured formation enthalpies by 0.03 eV per atom and volumes by 1% on average. Its competing phases and elements may have used one too. Put on one zero, their energies agreed within 0.13 meV per atom in nine of ten, but about one magnetic run in fifty ended in another state."}, "notes": ["The hull is built from a list of measured and predicted phases of these elements, in the same method. Most of those were relaxed by a learned potential and then loosely by DFT, which in a few left the potential's cell as it was.", "The energies of the metals with a U, and of O₂, F₂ and Cl₂, each have a shift that is fitted to measured formation enthalpies.", "A label such as Cl1 counts that element's sites, in the structure's order.", "The formation energy is relative to bcc Rb, Cr's fitted energy, O₂'s fitted energy, H₂ molecules and Cl₂'s fitted energy.", "In our tests on five chlorides and bromides, the gap in r²SCAN with a U was up to 1.5 eV too narrow.", "r²SCAN+U can choose the wrong magnetic order, or give one to a crystal that really has none."], "structure": {"cell": {"a": 13.842, "b": 9.562, "c": 7.464}, "sites": [["Rb", "8d", 0.1493, 0.0019, 0.1391], ["Cr", "4c", 0.3963, 0.25, 0.1944], ["O", "4c", 0.0188, 0.25, 0.4561], ["H", "8d", 0.0351, 0.1674, 0.5269], ["Cl", "4c", 0.2585, 0.25, 0.3762], ["Cl", "4c", 0.2989, 0.25, 0.9351], ["Cl", "4c", 0.4925, 0.25, 0.4567], ["Cl", "8d", 0.0973, 0.5025, 0.6888]], "relaxed_in": "r²SCAN+U (U = 1 eV on Cr)", "before_relaxation": {"source": "a measured one from the Crystallography Open Database", "space_group": "Pnma", "cell": {"a": 13.812, "b": 9.77, "c": 7.152}, "sites": [["Rb", "8d", 0.1454, 0.0007, 0.1511], ["Cr", "4c", 0.3897, 0.25, 0.1875], ["O", "4c", 0.0065, 0.25, 0.4842], ["H", "8d", 0.029, 0.185, 0.539], ["Cl", "4c", 0.2573, 0.25, 0.3877], ["Cl", "4c", 0.2849, 0.25, 0.9307], ["Cl", "4c", 0.4931, 0.25, 0.4503], ["Cl", "8d", 0.1035, 0.5096, 0.6785]]}}, "values": {"formation_energy_eV_per_atom": -1.693, "energy_above_hull_meV_per_atom": 0, "band_gap_eV": 3.08, "gap_is_direct": false, "least_direct_gap_eV": 3.14, "density_g_per_cm3": 2.81, "volume_Å3_per_atom": 22.45, "magnetic_order": "antiferromagnetic", "kind_of_order_is_decided_in_this_method": true, "net_moment_μB_per_formula_unit": 0.0, "dimensions_of_bonding": 3, "is_polar": false, "nearest_neighbours_Å": {"O–H": 0.98, "Cr–O": 2.03, "H–Cl": 2.2, "Cr–Cl": 2.34, "Rb–Cl": 3.29}, "neighbours": {"Rb": "9 Cl at 3.29 to 3.65 Å [1 more Cl at 4.17 Å]", "Cr": "1 O at 2.03 Å and 5 Cl (1 at 2.34, 1 at 2.36 and 3 at 2.37 Å) [CrOCl₅ octahedron]", "O": "2 H at 0.98 Å (108° apart) and 1 Cr at 2.03 Å", "H": "1 O at 0.98 Å, facing 1 Cl at 2.20 Å (O–H···Cl 170°)", "Cl1, Cl2 and Cl3": "1 Cr at 2.34 to 2.37 Å and 4 Rb at 3.29 to 3.50 Å", "Cl4": "1 H at 2.20 Å (bonded to another atom), 1 Cr at 2.37 Å and 3 Rb (1 at 3.44, 1 at 3.53 and 1 at 3.65 Å)"}, "shortest_distances_of_other_pairs_Å": {"Rb–O": 3.81}, "lowest_mixture_of_other_formulas": [{"formula": "Rb3CrCl6", "space_group": "R-3c", "share_of_atoms": 0.455, "formation_energy_eV_per_atom": -1.947, "structure_is_by_analogy": true}, {"formula": "CrCl3·6H2O", "space_group": "R-3c", "share_of_atoms": 0.333, "formation_energy_eV_per_atom": -1.186, "structure_is_from": "the Materials Project"}, {"formula": "Rb3Cr2Cl9", "space_group": "P6_3/mmc", "share_of_atoms": 0.212, "formation_energy_eV_per_atom": -1.832, "structure_is_by_analogy": true}], "energy_above_that_mixture_meV_per_atom": -23}, "measured": ["Measured at 295 K: a = 13.812 Å, b = 9.770 Å and c = 7.152 Å (Mi et al., Zeitschrift für Kristallographie - New Crystal Structures 219, 93, 2004; COD 8100084). The relaxed volume is 2.4% larger. In the measured cell, the relaxed fractional coordinates put every atom within 0.27 Å of its measured place.", "Measured: volume 21.66 Å³/atom (168 K, diffraction)."], "notes_on_the_results": {"notes": ["DFT reaches this structure both by itself and after a learned potential has taken the relaxation's first steps. No distortion of lower symmetry was looked for, except any that an order of spins or orbitals brings, so the crystal may be unstable against one.", "The lowest orders that were compared lie within 1 meV per magnetic atom of each other, so in this method the crystal would order only below about 10 K, if at all, unless other pairs of spins couple more strongly.", "No other structure of this formula was found to lie lower.", "Occupations of the d shells' natural orbitals, out of 1 for each spin, with U = 1 eV on Cr: Cr, majority 0.99, 0.98 × 2, 0.38, 0.33 and minority 0.26, 0.24, 0.08 × 2, 0.07.", "The band gap is indirect, from the zone-boundary point k = (0, 0, 0.5) to Γ. The least direct gap lies at the zone-boundary point k = (0, 0, 0.5). Here k is in the reciprocal axes of the conventional cell."]}, "run_times": {"relaxation_and_ground_state": ["The learned potential PET-OMat, first guess at the structure, which DFT may not use (44 atoms): 12 s on 4 vCPUs (AMD EPYC).", "r²SCAN+U single point, 20 runs (spin-polarised): from 16 s (44 atoms, 12 k-points, light settings) to 76 s (44 atoms, 54 k-points) on 16 vCPUs (AMD EPYC), summing to 9.3 min.", "r²SCAN+U single point (44 atoms, 12 k-points, light settings): 16 s on 4 vCPUs (AMD EPYC).", "r²SCAN+U relaxation, 2 runs (44 atoms, spin-polarised): 37 s (8 k-points, 6 steps) and 41 s (12 k-points, 7 steps) on 16 vCPUs (AMD EPYC).", "r²SCAN+U single point with band energies, 2 runs (44 atoms, 54 k-points, spin-polarised): 1.9 min (bands at 23 k-points) and 2.9 min (bands at 51 k-points) on 16 vCPUs (AMD EPYC).", "Together these used 4.2 vCPU-hours."]}}